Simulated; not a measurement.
{"formula": "Ta2Sb2S7", "space_group": "Imm2", "property": "point defect", "of": {"defect": "Cl on S's site", "site": ["S", "4d", 0, 0.3909, 0.5844]}, "method": {"name": "HSE06 supercell at one k-point, with the atoms held where r²SCAN+rVV10 left them after a search in PBEsol, and corrected for its size", "program": "VASP 6.6.1, with our DFT code for the band gap and the permittivities, and pydefect 0.10.1 for the correction"}, "notes": ["Charges from +1 to −1 were calculated, in a supercell of 55 atoms whose images lie 12.2 Å apart. There, at one mean-value k-point, away from Γ, VASP relaxed twelve defect structures with PBEsol, and then, with r²SCAN+rVV10, the best at each charge that the defect held. A relaxation stops, often at its first step in the second functional, once it is predicted to gain under 4 meV more in the first or 8 meV in the second, and that gain is counted. One that runs out of steps may have up to 50 meV left. The size correction (after Kumagai and Oba) uses a static permittivity of 10 to 81 by axis. Of three sites it is on the one that is lowest at a charge of +1, by 0.28 and 0.28 eV in PBEsol. Its other charges were started only there, and on another site its levels may differ. Of the four sites that S has, only three were calculated.", "Only the nearest neighbours are listed, so longer bonds may be left out.", "A shallow level's depth isn't the hybrid's own, since the model takes its mass and permittivity from the study in r²SCAN."], "caution": "Some of these results are doubtful; see the notes after them.", "structure": {"cell": {"a": 3.467, "b": 13.276, "c": 12.176}, "sites": [["Ta", "2a", 0, 0, 0], ["Ta", "2b", 0, 0.5, 0.2583], ["Sb", "4d", 0, 0.2009, 0.5314], ["S", "2a", 0, 0, 0.6011], ["S", "4d", 0, 0.1147, 0.8477], ["S", "4d", 0, 0.3072, 0.1767], ["S", "4d", 0, 0.3909, 0.5844]], "relaxed_in": "r²SCAN+rVV10", "starting_structure": "a calculated one from the Alexandria database"}, "values": {"host_band_gap_eV": 0.65, "stable_charges": [1, 0], "further_charges_may_be_stable": true, "transition_levels": [{"charges": "+1/0", "above_valence_band_eV": 0.64, "below_conduction_band_eV": 0.01, "kind": "shallow donor"}]}, "ground_state": {"method": "r²SCAN+rVV10", "program": "our DFT code", "energy_above_hull_meV_per_atom": 108, "magnetic_order": "none"}, "notes_on_the_results": {"notes": ["VASP then ran HSE06 on two of the defect's structures and on the perfect cell, with the atoms held. Those are the states that were stable in r²SCAN or might become so, and the hybrid hasn't tested any other charge. The valence-band top is the perfect cell's highest level, moved by r²SCAN's step from its k-point to the true top, and the gap of 0.7 eV is HSE06's by our DFT code. These values leave out spin–orbit coupling, which narrows the ground state's gap by 0.02 eV.", "As the Fermi level rises through the gap, the defect's charge goes from +1 to 0. (+1/0) is shallow: no deeper state of its electron was found, and a hydrogen-like model with a calculated band mass of 0.61 free-electron masses binds it by roughly 0.014 eV. No negative state was found to be stable in the gap.", "Counting from the valence-band top, the study from r²SCAN+rVV10's energies, in the same gap, has (+1/0) shallow, about 0.014 eV from the conduction-band bottom by a hydrogen-like model.", "At a charge of +1, it has 2 Ta at 2.53 Å, 1 Sb at 2.92 Å and 1 S at 2.92 Å, where S had 2 Ta at 2.48 Å, 1 Sb at 2.60 Å and 1 S at 2.90 Å.", "In HSE06 some of the charge is in a band at a charge of 0, so that state is left out.", "At a charge of −1 the extra electrons spread widely from each of the search's usual starting structures that settled in PBEsol, whose conduction band lies too low. A DX centre isn't ruled out.", "These further numbers aren't settled. A state at a charge of 0 isn't counted, since some of the charge is in a band. If it is counted, then by HSE06's own states, at +1 and 0, (+1/0) lies 0.11 eV inside the conduction band. The energy of so spread an electron depends on the cell. At its one k-point, the perfect crystal's lowest empty level lies 0.39 eV above the conduction-band bottom, and the electron gains up to 0.09 eV by exchange with itself.", "The remaining notes are on the crystal's structure and ground state.", "In r²SCAN+rVV10, a gap as narrow as this crystal's is often half the real one, or less."], "on_the_method": {"known_error": "Twenty donors' levels were 0.13 eV from measured ones on average, but the eight deeper than 0.1 eV were 0.3 off and the worst 1.2."}}, "run_times": {"this_property": ["Our DFT code, r²SCAN single point, 2 runs (11 atoms): 8 s (48 k-points) and 16 s (135 k-points) on 4 vCPUs (AMD EPYC).", "Our DFT code, r²SCAN single point with band energies (11 atoms, 81 k-points, bands at 102 k-points): 15 s on 16 vCPUs (AMD EPYC).", "Our DFT code, r²SCAN single point with band energies, 2 runs (11 atoms, 81 k-points): 17 s (bands at 4 k-points) and 24 s (bands at 41 k-points) on 4 vCPUs.", "Our DFT code, HSE06 single point with band energies (11 atoms, 81 k-points, bands at 7 k-points): 3.1 min on 16 vCPUs (Intel Xeon).", "Our DFT code, HSE06 single point (11 atoms, 81 k-points): 1.7 min on 16 vCPUs (Intel Xeon).", "Our DFT code, r²SCAN DFPT Γ-point phonons, permittivity and Born charges with their ground state (11 atoms, 135 k-points, further k-points of its own for the field's response): 3.1 min on 16 vCPUs (Intel Xeon).", "Our DFT code, r²SCAN DFPT Γ-point phonons with their ground state (11 atoms, 640 k-points): 7.6 min on 16 vCPUs (Intel Xeon).", "pydefect, finite-size charge corrections, 12 runs: 2 to 3 s each on 4 vCPUs (AMD EPYC), summing to 32 s.", "Its runs, timed or not, include those on the perfect crystal, and the semilocal search for the defect's structures."]}}